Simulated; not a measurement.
{"formula": "Rb2Li14Pb3O14", "space_group": "Immm", "property": "band gap", "method": {"name": "HSE06, without phonons or spin–orbit coupling, but for the values that name the coupling", "program": "dft", "known_error": "In our tests on 150 semiconductors to which it gave 1 to 4 eV, HSE06 missed the measured gap by 0.3 eV on average, and was up to about 1 eV too narrow in ionic ones."}, "notes": ["The change that spin–orbit coupling makes to the gap is from HSE06 made self-consistent with it.", "Coordinates of k are in the reciprocal axes of the conventional cell."], "values": {"band_gap_eV": 3.43, "gap_type": "indirect", "valence_top_at": "zone-boundary point k = (0.5, 0.5, 0.5)", "conduction_bottom_at": "Γ", "least_direct_gap_eV": 3.66, "least_direct_gap_at": "Γ", "band_gap_with_spin_orbit_eV": 3.44, "least_direct_gap_with_spin_orbit_eV": 3.68}, "structure": {"cell": {"a": 7.27, "b": 7.958, "c": 12.837}, "sites": [["Rb", "4e", 0.2671, 0, 0], ["Li", "4g", 0, 0.3421, 0], ["Li", "8l", 0, 0.3547, 0.2688], ["Li", "16o", 0.2273, 0.344, 0.1345], ["Pb", "2c", 0.5, 0.5, 0], ["Pb", "4i", 0, 0, 0.228], ["O", "4f", 0.2048, 0.5, 0], ["O", "8l", 0, 0.187, 0.3728], ["O", "8l", 0, 0.2184, 0.1289], ["O", "8m", 0.2915, 0, 0.2497]], "relaxed_in": "r²SCAN", "starting_structure": "a calculated one from the Materials Project"}, "ground_state": {"method": "r²SCAN", "program": "dft", "energy_above_hull_meV_per_atom": 0, "band_gap_eV": 2.55, "band_gap_with_spin_orbit_eV": 2.57, "magnetic_order": "none"}, "run_times": {"this_property": ["HSE06 single point with band energies, 2 runs (33 atoms): 21 s (16 k-points, bands at 1 k-point) and 47 s (32 k-points, bands at 4 k-points) on 16 vCPUs (AMD EPYC).", "HSE06+SOC single point with band energies (33 atoms, 16 k-points, bands at 1 k-point): 95 s on 32 vCPUs (AMD EPYC).", "Together these used 69 vCPU-minutes."]}}